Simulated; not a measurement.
{"formula": "TlNbOBr4", "space_group": "C2", "property": "electric field gradients and quadrupole couplings", "method": {"name": "r²SCAN+rVV10", "program": "dft", "known_error": "In our tests on 74 crystals, 83 quadrupole couplings of various elements lay typically 10% from the measured ones, and within 25% four times in five, though small ones can be far off."}, "notes": ["The gradients are for atoms at rest. Vzz is the tensor's principal value of largest size. A coupling is the size of eQVzz/h, for the isotope's tabulated quadrupole moment Q (Stone, IAEA, INDC(NDS)-0833, 2021). A site's number counts its element's sites in the structure's order.", "Spin–orbit coupling is left out, which can move the gradients at and beside Tl. In our tests it moved some heavy elements' by next to nothing, and Bi's in Bi₂Se₃ by over half.", "We haven't compared a gradient at Tl with measurement, so the known error doesn't cover it.", "The remaining notes are on the crystal's structure and ground state.", "The gap of a halide in r²SCAN+rVV10 is typically 25 to 35% too narrow, by our tests."], "structure": {"cell": {"a": 13.062, "b": 3.97, "c": 7.656, "beta": 107.62}, "sites": [["Tl", "2a", 0, 0, 0], ["Nb", "2b", 0, 0.5547, 0.5], ["O", "2b", 0, 0.9997, 0.5], ["Br", "4c", 0.1421, 0.4896, 0.3358], ["Br", "4c", 0.1467, 0.4902, 0.8084]], "relaxed_in": "r²SCAN+rVV10", "starting_structure": "a calculated one from the Materials Project"}, "values": {"sites": {"Tl": {"Vzz_1e21_V_per_m2": -2.35, "asymmetry": 0.01}, "Nb": {"Vzz_1e21_V_per_m2": -16.0, "asymmetry": 0.09, "isotope": "93Nb", "quadrupole_coupling_size_MHz": 124, "highest_NQR_line_MHz": 20.6}, "O": {"Vzz_1e21_V_per_m2": -1.98, "asymmetry": 0.14, "isotope": "17O", "quadrupole_coupling_size_MHz": 1.23, "highest_NQR_line_MHz": 0.367}, "Br1": {"Vzz_1e21_V_per_m2": 16.2, "asymmetry": 0.64, "Vzz_axis": "towards a neighbouring Nb", "isotope": "79Br", "quadrupole_coupling_size_MHz": 121, "highest_NQR_line_MHz": 64.6}, "Br2": {"Vzz_1e21_V_per_m2": 17.3, "asymmetry": 0.56, "Vzz_axis": "towards a neighbouring Nb", "isotope": "79Br", "quadrupole_coupling_size_MHz": 129, "highest_NQR_line_MHz": 67.9}}}, "ground_state": {"method": "r²SCAN+rVV10", "program": "dft", "energy_above_hull_meV_per_atom": 0, "magnetic_order": "none"}, "notes_on_the_results": {"notes": ["By Löwdin's projections, Br1's p orbital along the axis of Vzz holds 1.67 electrons, and the two across it 1.80 each on average; Br2's p orbital along the axis of Vzz holds 1.67 electrons, and the two across it 1.81 each on average. These counts move charge from anions to cations, so they compare only between sites with like neighbours, and to about 0.03 electron. In our tests an imbalance of under 0.2 electron followed the gradient poorly."]}, "run_times": {"this_property": ["r²SCAN+rVV10 single point with electric field gradients (7 atoms, 225 k-points): 26 s on 4 vCPUs (AMD EPYC).", "r²SCAN+rVV10 single point (7 atoms, 225 k-points): 21 s on 4 vCPUs (AMD EPYC).", "Together these used 3.1 vCPU-minutes."]}}